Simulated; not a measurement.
{"formula": "PbCrPuO6", "space_group": "P-31c", "property": "relaxed structure and formation energy", "method": {"name": "r²SCAN", "program": "dft", "known_error": "On compounds of Pa to Cm in our tests, with or without rVV10, it missed over 50 measured formation enthalpies by 0.07 to 0.08 eV per atom and 147 volumes by 2.2% on average."}, "notes": ["A learned potential took the relaxation's first steps, and DFT finished it. No distortion of lower symmetry was looked for, except any that an order of spins or orbitals brings, so the crystal may be unstable against one.", "The values with spin–orbit coupling rest on a further run, with no atom moved and the spins started along c. All the others leave it out. With Pa to Cm we haven't tested the coupling's effect on the formation energy against measurement, and it can differ much between functionals and between programs.", "The hull is built from a list of measured and predicted phases of these elements, in the same method. Most of those were relaxed by a learned potential and then loosely by DFT, which in a few left the potential's cell as it was.", "In our tests the cohesive energies of 22 transition metals missed by 0.4 eV per atom on average, and a compound carries its elements' errors in proportion.", "In our tests the cohesive energies of Th to Cm missed by up to 1 eV per atom.", "Without spin–orbit coupling, which lowers free atoms of Tl, Pb, Bi and Po, the cohesive energy is too high.", "The density takes Pu's mass number as 244.", "Our list of phases has no other structure of this formula, so none was compared.", "A partly filled 5f shell has several states in r²SCAN, and a calculation can end in one that is up to 0.1 eV per atom above the lowest, with another gap and another ranking of the magnetic orders.", "The moments on plutonium are the spins alone, without the orbital moment, which opposes the spin and is usually as large or larger. The real moments on plutonium, and their order, may be quite different, or they may vanish.", "Plutonium has no stable isotope, so this crystal is radioactive.", "With spin–orbit coupling a gap in r²SCAN is usually too narrow, so it needn't be nearer the real one than the gap without.", "r²SCAN can choose the wrong magnetic order, or give one to a crystal that really has none."], "structure": {"cell": {"a": 5.27, "c": 10.756}, "sites": [["Pb", "2b", 0, 0, 0], ["Cr", "2c", "1/3", "2/3", 0.25], ["Pu", "2d", "2/3", "1/3", 0.25], ["O", "12i", 0.0095, 0.3738, 0.1494]], "relaxed_in": "r²SCAN", "before_relaxation": {"source": "a calculated one from the Alexandria database", "space_group": "P-31c", "cell": {"a": 5.365, "c": 10.826}, "sites": [["Pb", "2b", 0, 0, 0], ["Cr", "2c", "1/3", "2/3", 0.25], ["Pu", "2d", "2/3", "1/3", 0.25], ["O", "12i", 0.0004, 0.3685, 0.1488]]}}, "values": {"formation_energy_eV_per_atom": -2.148, "energy_above_hull_meV_per_atom": 222, "cohesive_energy_eV_per_atom": 5.1, "band_gap_eV": 0.54, "gap_is_direct": false, "least_direct_gap_eV": 0.56, "density_g_per_cm3": 7.69, "volume_Å3_per_atom": 14.37, "magnetic_order": "ferromagnetic", "kind_of_order_is_decided_in_this_method": true, "net_moment_μB_per_formula_unit": 4.0, "formation_energy_with_spin_orbit_eV_per_atom": -2.174, "band_gap_with_spin_orbit_eV": 0.39, "dimensions_of_bonding": 3, "is_polar": false, "nearest_neighbours_Å": {"Cr–O": 1.96, "Pu–O": 2.02, "Pb–O": 2.52}, "neighbours": {"Pb": "6 O at 2.52 Å [PbO₆ octahedron, angles 84 to 96°]", "Cr": "6 O at 1.96 Å [CrO₆ octahedron, angles 82 to 94°]", "Pu": "6 O at 2.02 Å [PuO₆ octahedron, angles 79 to 94°]", "O": "1 Cr at 1.96 Å, 1 Pu at 2.02 Å and 1 Pb at 2.52 Å"}, "shortest_distances_of_other_pairs_Å": {"Cr–Pu": 3.04}, "lowest_mixture_of_other_formulas": [{"formula": "PbCrO4", "space_group": "P2_1/c", "share_of_atoms": 0.667, "formation_energy_eV_per_atom": -1.765, "structure_is_from": "the Materials Project"}, {"formula": "PuO2", "space_group": "Fm-3m", "share_of_atoms": 0.333, "formation_energy_eV_per_atom": -3.581, "structure_is_from": "the Materials Project"}], "energy_above_that_mixture_meV_per_atom": 222}, "notes_on_the_results": {"notes": ["Through its 6 O, Pb shares corners with 6 Cr and 6 Pu. Through its 6 O, Cr shares edges with 3 Pu, and corners with 6 Pb. Through its 6 O, Pu shares edges with 3 Cr, and corners with 6 Pb.", "The formation energy is relative to fcc Pb, antiferromagnetic bcc Cr, distorted δ-Pu (not its usual form, antiferromagnetic in r²SCAN, unlike the real metal) and O₂ molecules.", "The band gap is indirect, from Γ to M. Both edges of the gap belong to the majority spin. The least direct gap within one spin lies at Γ. r²SCAN puts the filled 5f levels of plutonium too high and the empty ones too low, so the real gap may be much wider than r²SCAN's, as it was by 1.5 to 2 eV in our tests of three dioxides.", "Spin–orbit coupling changes the gap by at most a third, and on average narrows the direct gaps by under a third of the least one, so the bands are taken not to be inverted by it."]}, "run_times": {"relaxation_and_ground_state": ["The learned potential PET-OMat, first guess at the structure, which DFT may not use (18 atoms): 8 s on 4 vCPUs (AMD EPYC).", "r²SCAN single point, 10 runs (18 atoms): from 21 s (75 k-points, light settings) to 2.6 min (75 k-points, spin-polarised, light settings) on 4 vCPUs (Intel Xeon), summing to 12 min.", "r²SCAN single point, 29 runs (spin-polarised): from 24 s (36 atoms, 48 k-points, light settings) to 11 min (72 atoms, 48 k-points) on 16 vCPUs, summing to 50 min.", "r²SCAN relaxation, 3 runs (spin-polarised): from 75 s (18 atoms, 75 k-points, 6 steps) to 16 min (72 atoms, 24 k-points, 11 steps) on 16 vCPUs (Intel Xeon), summing to 21 min.", "r²SCAN single point with band energies, 3 runs (18 atoms, spin-polarised): from 32 s (75 k-points, bands at 15 k-points) to 47 s (192 k-points, bands at 70 k-points) on 16 vCPUs (Intel Xeon), summing to 1.9 min.", "r²SCAN+SOC single point with band energies, 2 runs (18 atoms, 75 k-points): 61 s (bands at 15 k-points) and 7.4 min (with a search for the band edges over many further k-points) on 16 vCPUs.", "Together these used 23 vCPU-hours."]}}